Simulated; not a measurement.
{"material": "amorphous Al₃₈Sn₃₅In₂₇ oxide", "nominal_atomic_percent": {"Al": 14.21, "In": 10.09, "O": 62.62, "Sn": 13.08}, "how_its_cells_were_made": "The learned potential PET-MAD-S 1.6 cooled 6 melts of about 99 atoms (starting temperature 3600 to 3900 K) at 79 to 86 K/ps, with its pressure corrected to DFT's, to 45% of their starting temperature, and then to 300 K in a few ps. VASP, in r²SCAN+rVV10 without spin, then relaxed each glass's atoms and volume at 0 K. Springs kept the hot anions from pairing. So fast a quench leaves more disorder than a real glass has, and the composition may really crystallise or unmix.", "cell": "Number 1 of 6. One cell's values scatter about the glass's.", "atoms_in_the_cell": {"Al": 14, "In": 10, "O": 62, "Sn": 13}, "structure": {"method": "A learned potential's quench, last relaxed in r²SCAN+rVV10 by our DFT code.", "cubic_cell_side_angstrom": 10.614, "positions_angstrom": {"Al": [[3.78, 4.02, 6.65], [4.83, 10.44, 8.32], [7.83, 8.89, 1.99], [9.64, 9.89, 0.37], [8.99, 1.37, 2.77], [8.92, 6.23, 2.63], [5.01, 10.02, 2.19], [0.84, 2.78, 4.06], [2.9, 5.16, 0.02], [9.73, 9.29, 4.25], [6.69, 7.79, 7.64], [8.11, 3.81, 0.78], [5.67, 6.5, 1.63], [8.96, 1.56, 5.77]], "In": [[6.03, 2.32, 6.77], [0.91, 2.26, 7.3], [3.78, 7.37, 5.83], [0.99, 5.51, 8.02], [4.01, 2.26, 0.91], [0.67, 6.31, 4.81], [6.65, 0.53, 10.46], [8.7, 2.32, 8.91], [5.88, 4.54, 9.6], [6.85, 6.97, 4.4]], "O": [[9.09, 8.24, 0.75], [5.5, 8.25, 5.13], [6.46, 9.53, 1.17], [9.3, 0.51, 4.33], [0.59, 9.48, 3.28], [9.87, 7.32, 3.65], [1.24, 1.38, 9.22], [2.05, 1.83, 1.12], [3.43, 5.98, 1.53], [0.47, 9.39, 8.5], [4.89, 0.01, 6.54], [5.05, 0.07, 3.9], [8.69, 10.56, 9.65], [4.08, 2.45, 5.85], [7.36, 7.13, 2.24], [7.42, 9.24, 6.79], [5.38, 5.78, 3.34], [3.11, 9.18, 8.15], [7.88, 2.73, 2.49], [8.79, 10.53, 1.78], [7.37, 6.49, 6.39], [9.49, 0.89, 7.33], [2.45, 6.95, 3.72], [5.68, 8.99, 8.93], [5.04, 7.01, 7.54], [9.43, 2.55, 0.33], [0.71, 10.2, 0.61], [5.2, 4.0, 7.72], [4.35, 3.37, 2.86], [7.05, 2.7, 10.27], [10.16, 9.02, 6.0], [3.75, 5.3, 5.42], [8.21, 5.24, 3.93], [6.24, 0.98, 8.45], [4.05, 3.88, 10.35], [6.54, 4.7, 1.38], [4.83, 8.11, 2.24], [1.71, 7.12, 6.54], [10.37, 2.67, 5.44], [0.17, 6.7, 9.39], [2.8, 8.42, 0.06], [0.01, 2.03, 2.68], [3.14, 10.03, 2.17], [5.45, 6.54, 10.44], [1.45, 4.43, 3.88], [2.9, 6.07, 9.14], [5.43, 1.04, 1.49], [7.23, 1.21, 5.47], [10.14, 5.41, 6.3], [8.18, 3.06, 6.99], [7.95, 4.94, 9.64], [2.82, 9.23, 5.23], [6.55, 3.85, 5.19], [3.89, 0.5, 9.72], [10.51, 3.54, 8.69], [7.86, 9.03, 3.88], [1.89, 0.59, 6.59], [8.22, 7.81, 8.66], [9.22, 5.31, 1.21], [1.39, 4.53, 0.47], [2.15, 3.95, 7.25], [2.15, 1.53, 3.98]], "Sn": [[2.87, 8.01, 2.06], [8.28, 4.78, 5.98], [3.37, 5.05, 3.44], [6.33, 3.85, 3.23], [9.02, 6.57, 10.1], [9.13, 9.54, 7.85], [3.45, 0.61, 5.23], [2.07, 10.21, 9.71], [1.47, 9.19, 6.73], [6.43, 10.03, 5.22], [0.72, 2.83, 10.52], [1.38, 0.43, 2.42], [4.15, 7.63, 9.26]]}}, "density": {"method": "The volume that VASP's r²SCAN+rVV10 gave after the learned potential's quench.", "known_error": "It was 4% from the measured density (root mean square) in 45 oxide glasses and dense films.", "g_per_cm3": 5.64}, "thermal_conductivity": {"method": "Calculated by the harmonic theory of Allen and Feldman, in r²SCAN+rVV10 without spin, by our plane-wave PAW DFT code. That relaxed the cell's atoms again at its volume, to 0.003 eV/Å, and found its force constants by perturbation theory, at 500 eV and Γ. They were interpolated to 4×4×4 wavevectors, with the long-ranged forces of the Born charges. A mode's diffusivity sums its couplings to the others by the heat flux, and we gave that sum's delta function a Gaussian's standard deviation of 1.3 meV, which is four spacings of the lower half of the modes. The modes have Bose–Einstein statistics, and the structure is frozen at every temperature. Anharmonicity, the long free paths of sound waves, any electrons' heat and a film's interfaces are left out.", "known_error": "It usually reads low, and it failed its check on films. For about 55 bulk oxide glasses at room temperature, it gave a median 0.8 of the measured value, and 0.65 to 1.1 for eight in ten. About a quarter of those were measured as diffusivities, which we multiplied by our own heat capacities. For 19 oxide and nitride films the median was 0.8 too, but that range was 0.5 to 1.6, and it predicted the changes between one laboratory's films no better than assuming none. In–Zn and In–Ga–Zn oxides read 0.45 to 0.75, and no oxide of Hf or Zr could be checked. Other temperatures are nearly unchecked, and the cold values can be much lower still, as Si₃N₄'s was at 100 K.", "at_300_k_w_per_m_k": 0.799, "along_x_y_and_z_at_300_k_w_per_m_k": [0.792, 0.828, 0.778], "by_temperature_w_per_m_k": {"100 K": 0.397, "150 K": 0.548, "200 K": 0.66, "250 K": 0.741, "300 K": 0.799, "400 K": 0.873, "500 K": 0.915, "600 K": 0.94}}, "dielectric_response": {"method": "Perturbation theory in r²SCAN+rVV10 by our DFT code, on a shifted 2×2×2 mesh, with the ions' part from the harmonic modes at Γ. One soft mode can dominate that part in a cell.", "known_error": "These weren't themselves checked against measurements. In 356 oxide cells both constants were a median 2% above those of a method in VASP, whose static constant erred by about 25% against measured oxides. That one was 1.6 to 1.8 times too high for five of nine films with much La or Zr, and only 0.4 to 0.6 of the four highest measured constants, those of Nb₂O₅, SrTa₂O₆, LaLuO₃ and a bismuth borate.", "electronic_dielectric_constant": 3.79, "static_dielectric_constant": 14.4, "mean_born_charges_e": {"Al": 2.89, "In": 3.29, "O": -2.01, "Sn": 3.95}}, "run_times": ["r²SCAN+rVV10 relaxation, perturbation theory with a field and Allen–Feldman sums in our DFT code (99 atoms): 453 s on 16 vCPUs (AMD EPYC)."]}